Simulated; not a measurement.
{"film": "amorphous InGaZnO₄", "defect": "one added F", "series": "Added F atoms in amorphous InGaZnO₄, from site to site", "method": "Plane-wave PAW DFT in our DFT code, at the one k-point (¼, ¼, ¼) and at the film's own fixed lattice. r²SCAN found the structures, with the middle of a smooth cutoff at 330 eV in the searches and then at 540 eV. HSE06, DD-PBE0 and HISS are single points at those structures, at 510 eV. DD-PBE0 has 1/ε∞ = 0.276 of exact exchange, by the film's calculated ε∞, and HISS is a double range-separated hybrid. An even number of electrons was relaxed without spin, and then tested for a lower magnetic state in r²SCAN, but not in the hybrids. \"HSE06, relaxed\" is no single point, but has each structure converged again in HSE06. At each charge DFT relaxed starting structures about the site. Where a first round of those gave a form of the wanted sort, with an even number of electrons, a learned potential proposed more. The lowest form of that sort was taken, which needn't be the lowest in the cell. Where hops were searched, it then settled, step by step, into any lower minimum that it reaches with its charge kept, either over less than 0.2 eV or, if that minimum is no hop away, by a way no higher than its lowest hop. The film wasn't annealed about it. Only the ion F⁻ was searched, between the film's atoms or in the place of an O that it pushes out. The first starts lay within about 3.5 Å of the chosen O, and were followed wherever they relaxed to. A formation energy has the Fermi level at the same method's conduction edge, counts F from ½F₂ at rest, and has Kumagai and Oba's correction for a charge's images. The edges are from a 2×2×2 mesh through Γ. Electrons that spread over more than a quarter of the atoms are the band's, and give no value. Atoms' charges and spins, lengths and harmonic wavenumbers are r²SCAN's, the last with all but the defect's own atoms held. A free energy adds the ideal gases, those atoms' modes and an O₂'s spin states, less the chosen O's three modes for each O of the film that those atoms include or replace, and no other change in the film's vibrations or edges. To see whether the glass itself had relaxed, each of r²SCAN's forms was undone and relaxed, which can miss a gain. A form one hop away wasn't, and may include one. It's the end of a hop that was recorded, and others may end lower. In, Ga and Zn count as bonded to O, F or N within 2.65, 2.35 and 2.5 Å, and to Cl within 0.35 more. Two anions are bonded within 2.1 Å, or 2.3 with Cl. A metal's count of O leaves out an added O₂. Its bond to O is broken or made if it passes that length by 0.15 Å on both sides. Coordinates are in Å from the middle of the defect's anions, or from the O that has most of a lone hole, as are a form's distances to the chosen site and to other forms. The film's change leaves out any atom that is added or taken out, with its bonds.", "film's_making": "The film is modelled by 8 cubic, periodic and stoichiometric cells of 168 atoms, with no surface and no hydrogen of their own. A learned potential cooled each from a melt, at 10 K/ps from 1,900 to 700 K, at no pressure. r²SCAN relaxed the cells to zero pressure, though a cube keeps a shear stress of about 1 GPa, and aged them: it put a vacancy (neutral, and +2) or a proton at each O, or a hydride beside each metal atom, relaxed, undid that and relaxed again, and kept any form that was over 0.04 eV lower with no O–O or metal–metal bond. A wider search can still find lower ones. A sputtered or ALD film isn't made so, and its structure may differ.", "known_errors": "At 30 sites of ten such defects in three compositions, r²SCAN's search was repeated with up to twice the starts and other random shakes. Of their 55 forms, 51 kept their energy within 0.05 eV. The other four differed by 0.3 to 0.5 eV (20 to 35% of r²SCAN's mean gap), two each way, so a search can miss a lower form. In cells four times as large, relaxed again in r²SCAN at the lower cutoff and with no new search, 55 formation energies moved by 0.13 eV, and 39 levels by 0.12 (root mean squares; both about 9% of that gap). Those of charged added O, of two holes and of two trapped electrons moved by up to 0.5. At the same structures, 16 r²SCAN levels differed in VASP by 0.04 eV, and 47 formation energies by 0.08 (root mean squares; 3 and 6% of that gap).", "lab_check": "No energy or level of this defect in an amorphous film was compared with a measurement, so those and their trends with composition are unchecked. In crystals, the enthalpies of making ZnF₂ and GaF₃ from their metals' oxides and F₂, with O₂ given off, were compared with measured ones, at 298 K and with r²SCAN's harmonic modes. HSE06's were 2.5% off (0.05 eV for each F; a root mean square), within our bar of 0.2 eV, r²SCAN's and DD-PBE0's 3%, and HISS's 6%. HSE06's gap of amorphous InGaZnO₄ is 21% under measured ones, and DD-PBE0's and HISS's are 8 to 9% over.", "cell": {"atoms": "In24 Ga24 Zn24 O96", "side_Å": 12.92, "film's_density_g/cm³": 5.84}, "site": "cell 8, site 160, an O that was chosen at random, apart from its cell's others", "cell's_gap_eV": {"r²SCAN": 1.45, "HSE06": 2.57, "DD-PBE0": 3.51, "HISS": 3.45, "HSE06, relaxed": 2.63}, "calculated_static_permittivity_in_the_correction": 13.1, "charges": [{"charge": "−1", "starting_structures": "45", "it_is": "a fluoride ion", "its_anions": [{"atom": "F", "its_metals_(and_how_many_O_each_has)": "Zn at 2.01 Å (4 O), Zn at 2.10 Å (4 O), In at 2.27 Å (4 O)", "Bader_charge_e": -0.8}], "from_the_chosen_site_Å": 3.61, "film's_change": {"furthest_move": "Zn by 1.15 Å", "move_over_0.5_Å": "2 Zn and 5 O", "bonds_broken": "4 Zn–O", "bonds_made": "2 In–O, 1 Ga–O and 4 Zn–O"}, "atoms_within_3.5_Å_xyz": "F 0.00 0.00 0.00; Zn -1.21 1.00 -1.26; Zn 0.62 -1.58 1.24; In 1.56 1.58 0.48; O 2.02 -0.10 1.60; O -0.68 -2.55 -0.01; O -2.04 1.73 0.29; O 0.35 2.74 -0.71; O 2.41 0.38 -1.74; Ga -2.33 -1.87 -0.45; Ga -2.52 0.70 1.69; O -2.41 -0.68 -1.88; O -0.44 1.02 -2.99; O -3.05 -0.93 1.00; O 0.47 -1.43 -3.08; O -1.47 0.18 3.11; Ga 1.28 0.24 -3.23", "its_own_atoms'_wavenumbers_cm⁻¹": [399, 291, 142], "formation_energy_eV": {"r²SCAN": -3.06, "HSE06": -3.1, "DD-PBE0": -3.55, "HISS": -3.75, "HSE06, relaxed": -3.14}, "of_which_the_images'_correction_in_r²SCAN_eV": 0.06, "to_add_for_a_free_energy_eV": {"against": "1 bar of F₂"}}], "notes": ["At charge −1, this is the form into which it settled while its hops were searched, 0.04 eV under the first search's lowest in r²SCAN.", "At charge −1, the film doesn't go back once the defect is undone, but in r²SCAN stays 0.23 eV over where it began."], "note_on_the_runs": "A run of rough relaxations has up to four, with the time of all and the steps of the longest.", "run_times": ["rough r²SCAN relaxations of a search, in our DFT code, 16 runs (168 to 169 atoms): 79 to 1,797 s each on 4 vCPUs (AMD EPYC, Intel Xeon).", "relaxations with a learned potential, and not DFT (169 atoms): 8 s on one shared H100.", "r²SCAN relaxation and single point, in our DFT code, 3 runs (168 to 169 atoms): 177 to 2,043 s each on 8 vCPUs (AMD EPYC, Intel Xeon).", "single points in HSE06, DD-PBE0, HISS, with the search for lower states, in our DFT code, 2 runs (169 atoms): 45 to 52 s each on one H100.", "HSE06 relaxation and single point, in our DFT code, 2 runs (169 atoms): 25 to 29 s each on one H100.", "r²SCAN force constants by finite differences, in our DFT code, 3 runs (168 to 169 atoms): 247 to 1,984 s each on 8 vCPUs (AMD EPYC, Intel Xeon).", "the molecule F₂ in each method, with its modes, in our DFT code (2 atoms): 120 s on 8 vCPUs (AMD EPYC).", "rough r²SCAN relaxations of a search, in our DFT code (168 atoms): 45 s on 8 vCPUs (AMD EPYC).", "r²SCAN relaxation and single point, in our DFT code (168 atoms): 18 s on one H100.", "single points in HSE06, DD-PBE0, HISS, with the search for lower states, in our DFT code (168 atoms): 57 s on one H200.", "HSE06 relaxation and single point, in our DFT code (168 atoms): 29 s on one H200.", "single points in r²SCAN, HSE06, DD-PBE0, HISS, with the search for lower states, in our DFT code (168 atoms): 133 s on one H100.", "single points in HSE06, with the search for lower states, in our DFT code (168 atoms): 36 s on one H200."]}